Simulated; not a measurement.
{"material": "CaSn₃ on Ge(001)", "family": "metallic compounds on silicon and germanium", "design": {"semiconductor": "Ge", "face": "(001)", "contact": "CaSn3"}, "name": "CaSn₃ on Ge(001)", "semiconductor": "Ge", "semiconductor_face": "(001)", "contact": "CaSn3", "contact_structure": "relaxed from COD 5910066", "contact_space_group": "Pm-3m", "spin": "none, so any magnetic order is left out", "terminating_element": null, "segregated_element": null, "method": "Periodic cells of alternating semiconductor and contact, each with two interfaces and its own orientation of the contact, which takes the strain. The learned potential PET-MAD chose each cell's endings and arrangement. Our DFT code then relaxed all but the semiconductor's middle in r²SCAN (PAW, 480 eV). A barrier joins r²SCAN's Fermi level to the bulk's HSE06 band edges through the electrostatic potential in that middle, with spin–orbit coupling in the valence edge. It and the interface energy are means of the cell's two interfaces. The interface energy is against the bulk semiconductor and the strained contact, whose strain energy is the learned potential's, at the chemical potentials given, and against the pure element for any added atoms. A relaxation has settled once its forces are under 0.12 eV/Å and the next step promises under 0.03 eV, or once they are under 0.35 eV/Å and two steps have gained under 0.03 eV.", "check_against_measurements": {"summary": "This method failed its comparison with measurements on such contacts. Against published barriers of 12 compound contacts on Si and Ge, half of them sputtered nitrides and most with one reading, it was 0.30 eV off (root mean square). The difference between two contacts was 0.36 eV off, which is worse than the 0.26 eV of predicting none, and had the right sign in only 7 of 18 pairs that differ by 0.2 eV or more. Three of the nitrides, including the worst miss, had an amorphous layer at the interface, which the calculation lacks, but it fails without them too. SiGe and interface energies are unchecked. So these values are this method's, and aren't known to be a real contact's.", "properties": {}}, "known_limit": "In the comparison with measurements, six of the seven contacts on Ge whose electron barriers were calculated under 0.35 eV measure 0.49 to 0.60 eV. So a low calculated electron barrier on Ge, or a high one for holes, is probably not a real contact's.", "notes": ["every interface is clean and at 0 K; the search lets the outer 3 to 4 Å of each crystal mix, which for a reactive metal can take up most or all of the contact, as that may be only 11 Å thick", "the search is short and can miss the lowest arrangement, and the barriers have no image lowering or band bending", "the k-mesh is shifted to leave out the zone's centre, so states at a band's very edge aren't sampled; a negative barrier means that the Fermi level lies in the band, and its size is rough", "VASP supplied the band edges' small steps from the k-mesh to the true extrema, and the spin–orbit shift"], "caution": "Some of these results are doubtful; see the notes after them.", "electron_barrier_eV": 0.36, "hole_barrier_eV": 0.29, "hse06_band_gap_eV": 0.65, "interface_energy_J_per_m2": 0.17, "values_are": "means over the cells", "cells_without_a_result": 0, "barrier_standard_error_eV": 0.1, "barrier_standard_error_is": "from the 0.14 eV by which such a contact's cells usually scatter", "chemical_potentials_against_the_elements_eV": {"Ge": 0.0, "Ca": -0.9, "Sn": -0.3}, "cells": [{"contact_face": "(110)", "contact_strains_percent": [3.7, -2.2], "area_angstrom2": 96.6, "formula": "Ca19Ge94Sn39", "electron_barrier_eV": 0.36, "hole_barrier_eV": 0.29, "interface_energy_J_per_m2": 0.21, "rough_electron_barriers_at_the_semiconductors_upper_and_lower_faces_from_the_field_in_its_middle_eV": [0.42, 0.3], "k_mesh": [4, 2, 1], "largest_force_eV_per_angstrom": 0.067, "relaxation_settled": true, "thickest_mixed_layer_angstrom": 0.0, "contact_atoms": 58, "contact_atoms_over_3.6_angstrom_from_the_semiconductors": 42, "structure_from_the_learned_potential": {"lattice_angstrom": [[8.027, 0.0, 0.0], [0.0, 12.04, 0.0], [1.191, 4.059, 39.452]], "species": ["Sn", "Sn", "Sn", "Sn", "Sn", "Sn", "Sn", "Sn", "Ca", "Ca", "Ca", "Ca", "Ca", "Sn", "Ge", "Ge", "Ge", "Ge", "Ge", "Ge", "Ge", "Ge", "Ge", "Ge", "Ge", "Ge", "Ge", "Ge", "Ge", "Ge", "Ge", "Ge", "Ge", "Ge", "Ge", "Ge", "Ge", "Ge", "Ge", "Ge", "Ge", "Ge", "Ge", "Ge", "Ge", "Ge", "Ge", "Ge", "Ge", "Ge", "Ge", "Ge", "Ge", "Ge", "Ge", "Ge", "Ge", "Ge", "Ge", "Ge", "Ge", "Ge", "Ge", "Ge", "Ge", "Ge", "Ge", "Ge", "Ge", "Ge", "Ge", "Ge", "Ge", "Ge", "Ge", "Ge", "Ge", "Ge", "Ge", "Ge", "Ge", "Ge", "Ge", "Ge", "Ge", "Ge", "Ge", "Ge", "Ge", "Ge", "Ge", "Ge", "Ge", "Ge", "Ge", "Ge", "Ge", "Ge", "Ge", "Ge", "Ge", "Ge", "Ge", "Ge", "Ge", "Ge", "Ge", "Ge", "Sn", "Ca", "Ca", "Ca", "Sn", "Sn", "Ca", "Ca", "Sn", "Sn", "Sn", "Sn", "Sn", "Sn", "Sn", "Sn", "Sn", "Ca", "Ca", "Ca", "Sn", "Sn", "Sn", "Sn", "Sn", "Sn", "Sn", "Sn", "Sn", "Ca", "Ca", "Ca", "Sn", "Sn", "Sn", "Sn", "Sn", "Sn", "Sn", "Sn", "Sn", "Ca", "Ca", "Ca"], "cartesian_positions_angstrom": [[0.423, 5.17, -14.308], [4.914, 2.592, -14.094], [2.798, 7.058, -14.222], [5.586, 8.946, -14.056], [0.024, 11.062, -14.002], [2.125, 1.371, -12.949], [5.466, 6.311, -12.444], [2.479, 10.544, -12.338], [5.427, 11.912, -12.259], [0.241, 8.039, -12.287], [2.872, 4.48, -12.2], [7.089, 3.645, -12.016], [4.011, 8.389, -10.676], [1.251, 1.981, -10.128], [1.414, 6.112, -10.08], [6.628, 10.02, -10.039], [6.435, 1.824, -9.99], [6.793, 6.059, -9.954], [1.207, 10.077, -9.901], [1.913, 4.128, -8.637], [6.133, 3.949, -8.649], [1.859, 8.038, -8.538], [6.148, 11.95, -8.498], [6.182, 8.039, -8.526], [1.88, 12.015, -8.531], [4.02, 4.031, -7.285], [4.018, 8.026, -7.2], [4.011, 12.016, -7.227], [0.009, 4.015, -7.082], [8.04, 12.055, -6.969], [0.01, 8.036, -6.952], [4.011, 2.016, -5.769], [4.015, 6.001, -5.748], [4.01, 10.038, -5.73], [0.003, 2.039, -5.635], [-0.0, 5.989, -5.638], [0.003, 10.054, -5.603], [6.02, 10.033, -4.257], [6.02, 2.007, -4.257], [6.02, 6.02, -4.257], [2.007, 10.033, -4.257], [2.007, 2.007, -4.257], [2.007, 6.02, -4.257], [6.02, 12.04, -2.838], [6.02, 4.013, -2.838], [6.02, 8.027, -2.838], [2.007, 12.04, -2.838], [2.007, 4.013, -2.838], [2.007, 8.027, -2.838], [0.0, 8.027, -1.419], [0.0, 0.0, -1.419], [0.0, 4.013, -1.419], [4.013, 8.027, -1.419], [4.013, 0.0, -1.419], [4.013, 4.013, -1.419], [0.0, 10.033, 0.0], [0.0, 2.007, 0.0], [0.0, 6.02, 0.0], [4.013, 10.033, 0.0], [4.013, 2.007, 0.0], [4.013, 6.02, 0.0], [2.007, 6.02, 1.419], [2.007, 10.033, 1.419], [2.007, 2.007, 1.419], [6.02, 6.02, 1.419], [6.02, 10.033, 1.419], [6.02, 2.007, 1.419], [2.007, 8.027, 2.838], [2.007, 12.04, 2.838], [2.007, 4.013, 2.838], [6.02, 8.027, 2.838], [6.02, 12.04, 2.838], [6.02, 4.013, 2.838], [4.013, 4.013, 4.257], [4.013, 8.027, 4.257], [4.013, 0.0, 4.257], [8.027, 4.013, 4.257], [8.027, 8.027, 4.257], [8.027, 0.0, 4.257], [4.044, 6.015, 5.683], [4.002, 10.039, 5.685], [4.016, 2.007, 5.686], [7.99, 6.019, 5.685], [8.028, 10.03, 5.679], [8.023, 2.008, 5.695], [2.005, 5.996, 7.036], [2.013, 2.063, 7.111], [6.019, 10.098, 7.094], [1.996, 9.966, 7.116], [6.012, 1.944, 7.129], [6.015, 6.029, 7.184], [1.976, 0.004, 8.429], [6.026, 3.926, 8.551], [5.98, 8.144, 8.532], [2.028, 7.901, 8.53], [2.02, 4.095, 8.558], [6.025, 12.021, 8.653], [8.016, 8.032, 9.907], [3.89, 11.918, 9.946], [4.033, 4.053, 10.015], [8.031, 3.997, 10.005], [0.102, 0.06, 10.022], [4.006, 8.01, 10.037], [0.74, 10.019, 11.264], [7.298, 6.044, 11.275], [3.357, 9.988, 11.462], [4.657, 6.032, 11.462], [0.425, 2.058, 11.533], [3.469, 1.922, 11.59], [5.454, 11.823, 12.883], [2.529, 4.433, 13.012], [6.588, 3.836, 13.534], [7.362, 9.412, 13.518], [0.607, 6.806, 13.541], [1.412, 0.147, 13.684], [4.083, 8.056, 13.744], [6.808, 1.147, 15.541], [1.185, 2.954, 15.603], [3.84, 11.026, 15.577], [4.254, 5.083, 15.564], [1.476, 9.237, 15.624], [6.595, 6.851, 15.678], [6.714, 4.028, 17.081], [1.305, 0.108, 17.103], [4.048, 8.095, 17.138], [4.028, 2.064, 17.004], [6.683, 10.088, 16.941], [1.435, 6.066, 16.944], [4.036, 11.096, 18.69], [6.56, 0.934, 18.801], [6.812, 7.108, 18.809], [1.268, 9.018, 18.759], [1.443, 3.145, 18.77], [3.978, 5.028, 18.798], [3.968, 2.139, 20.434], [6.681, 10.166, 20.407], [1.325, 6.068, 20.43], [1.375, 0.107, 20.415], [4.06, 8.052, 20.398], [6.717, 3.975, 20.374], [1.312, 9.037, 21.996], [4.062, 11.026, 22.096], [3.915, 4.993, 22.116], [6.684, 6.936, 22.11], [6.635, 0.928, 22.11], [1.275, 3.104, 22.299], [1.263, 0.074, 23.756], [4.029, 8.09, 23.678], [6.442, 4.19, 23.72], [6.764, 9.866, 23.766], [1.301, 6.115, 23.893], [3.997, 1.987, 23.794]]}, "structure_relaxed_in_r2scan": {"lattice_angstrom": [[8.027, 0.0, 0.0], [0.0, 12.04, 0.0], [1.15, 4.055, 39.476]], "species": ["Sn", "Sn", "Sn", "Sn", "Sn", "Sn", "Sn", "Sn", "Ca", "Ca", "Ca", "Ca", "Ca", "Sn", "Ge", "Ge", "Ge", "Ge", "Ge", "Ge", "Ge", "Ge", "Ge", "Ge", "Ge", "Ge", "Ge", "Ge", "Ge", "Ge", "Ge", "Ge", "Ge", "Ge", "Ge", "Ge", "Ge", "Ge", "Ge", "Ge", "Ge", "Ge", "Ge", "Ge", "Ge", "Ge", "Ge", "Ge", "Ge", "Ge", "Ge", "Ge", "Ge", "Ge", "Ge", "Ge", "Ge", "Ge", "Ge", "Ge", "Ge", "Ge", "Ge", "Ge", "Ge", "Ge", "Ge", "Ge", "Ge", "Ge", "Ge", "Ge", "Ge", "Ge", "Ge", "Ge", "Ge", "Ge", "Ge", "Ge", "Ge", "Ge", "Ge", "Ge", "Ge", "Ge", "Ge", "Ge", "Ge", "Ge", "Ge", "Ge", "Ge", "Ge", "Ge", "Ge", "Ge", "Ge", "Ge", "Ge", "Ge", "Ge", "Ge", "Ge", "Ge", "Ge", "Ge", "Ge", "Sn", "Ca", "Ca", "Ca", "Sn", "Sn", "Ca", "Ca", "Sn", "Sn", "Sn", "Sn", "Sn", "Sn", "Sn", "Sn", "Sn", "Ca", "Ca", "Ca", "Sn", "Sn", "Sn", "Sn", "Sn", "Sn", "Sn", "Sn", "Sn", "Ca", "Ca", "Ca", "Sn", "Sn", "Sn", "Sn", "Sn", "Sn", "Sn", "Sn", "Sn", "Ca", "Ca", "Ca"], "cartesian_positions_angstrom": [[0.441, 5.134, -14.329], [4.866, 2.606, -14.045], [2.841, 7.098, -14.176], [5.596, 8.897, -14.064], [0.057, 11.125, -13.97], [2.086, 1.388, -12.921], [5.447, 6.283, -12.462], [2.468, 10.554, -12.327], [5.416, 11.919, -12.262], [0.23, 7.982, -12.317], [2.876, 4.497, -12.185], [7.093, 3.649, -12.02], [3.984, 8.347, -10.679], [1.246, 1.976, -10.112], [1.405, 6.122, -10.048], [6.616, 10.02, -10.035], [6.427, 1.836, -9.974], [6.772, 6.071, -9.95], [1.195, 10.053, -9.898], [1.927, 4.129, -8.632], [6.137, 3.954, -8.64], [1.847, 8.026, -8.51], [6.135, 11.949, -8.491], [6.168, 8.052, -8.51], [1.885, 12.001, -8.536], [4.029, 4.031, -7.269], [4.012, 8.03, -7.18], [4.007, 12.02, -7.209], [0.013, 4.016, -7.086], [8.036, 12.049, -6.975], [-0.006, 8.037, -6.941], [4.011, 2.018, -5.768], [4.014, 5.997, -5.746], [4.01, 10.043, -5.728], [0.003, 2.036, -5.642], [-0.001, 5.985, -5.639], [0.002, 10.058, -5.605], [6.02, 10.033, -4.257], [6.02, 2.007, -4.257], [6.02, 6.02, -4.257], [2.007, 10.033, -4.257], [2.007, 2.007, -4.257], [2.007, 6.02, -4.257], [6.02, 12.04, -2.838], [6.02, 4.013, -2.838], [6.02, 8.027, -2.838], [2.007, 12.04, -2.838], [2.007, 4.013, -2.838], [2.007, 8.027, -2.838], [0.0, 8.027, -1.419], [0.0, 0.0, -1.419], [0.0, 4.013, -1.419], [4.013, 8.027, -1.419], [4.013, 0.0, -1.419], [4.013, 4.013, -1.419], [0.0, 10.033, 0.0], [0.0, 2.007, 0.0], [0.0, 6.02, 0.0], [4.013, 10.033, 0.0], [4.013, 2.007, 0.0], [4.013, 6.02, 0.0], [2.007, 6.02, 1.419], [2.007, 10.033, 1.419], [2.007, 2.007, 1.419], [6.02, 6.02, 1.419], [6.02, 10.033, 1.419], [6.02, 2.007, 1.419], [2.007, 8.027, 2.838], [2.007, 12.04, 2.838], [2.007, 4.013, 2.838], [6.02, 8.027, 2.838], [6.02, 12.04, 2.838], [6.02, 4.013, 2.838], [4.013, 4.013, 4.257], [4.013, 8.027, 4.257], [4.013, 0.0, 4.257], [8.027, 4.013, 4.257], [8.027, 8.027, 4.257], [8.027, 0.0, 4.257], [4.047, 6.016, 5.682], [4.0, 10.038, 5.683], [4.011, 2.006, 5.682], [7.984, 6.02, 5.682], [8.033, 10.027, 5.671], [8.026, 2.007, 5.692], [2.002, 6.005, 7.02], [2.013, 2.059, 7.117], [6.025, 10.077, 7.081], [1.994, 9.968, 7.115], [6.01, 1.961, 7.123], [6.015, 6.03, 7.19], [1.975, -0.005, 8.422], [6.022, 3.938, 8.55], [5.99, 8.132, 8.534], [2.02, 7.908, 8.522], [2.017, 4.104, 8.539], [6.035, 12.015, 8.617], [8.019, 8.037, 9.926], [3.899, 11.89, 9.908], [4.025, 4.083, 9.999], [8.031, 4.004, 9.986], [0.108, 0.053, 10.006], [4.005, 8.009, 10.007], [0.73, 10.021, 11.284], [7.31, 6.047, 11.283], [3.346, 9.982, 11.44], [4.678, 6.048, 11.45], [0.439, 2.059, 11.508], [3.454, 1.907, 11.525], [5.456, 11.82, 12.82], [2.582, 4.408, 12.995], [6.643, 3.851, 13.557], [7.324, 9.386, 13.553], [0.658, 6.781, 13.576], [1.389, 0.154, 13.704], [4.056, 8.077, 13.758], [6.791, 1.094, 15.489], [1.156, 2.979, 15.614], [3.85, 11.059, 15.543], [4.324, 5.051, 15.533], [1.47, 9.229, 15.619], [6.598, 6.904, 15.671], [6.713, 4.022, 17.137], [1.273, 0.134, 17.117], [4.03, 8.175, 17.167], [4.024, 2.051, 17.006], [6.67, 10.08, 16.951], [1.494, 6.081, 16.908], [4.022, 11.108, 18.676], [6.564, 0.947, 18.775], [6.826, 7.096, 18.786], [1.265, 9.027, 18.74], [1.447, 3.18, 18.766], [4.007, 5.06, 18.8], [3.933, 2.18, 20.469], [6.654, 10.187, 20.42], [1.316, 6.106, 20.425], [1.346, 0.106, 20.441], [4.068, 8.072, 20.391], [6.753, 3.938, 20.47], [1.296, 9.014, 21.978], [4.042, 11.038, 22.125], [3.92, 5.01, 22.13], [6.702, 6.953, 22.086], [6.607, 0.889, 22.114], [1.323, 3.085, 22.374], [1.254, 0.08, 23.758], [4.028, 8.102, 23.67], [6.387, 4.236, 23.759], [6.766, 9.862, 23.776], [1.238, 6.112, 23.907], [4.016, 1.965, 23.837]]}}, {"contact_face": "(100)", "contact_strains_percent": [-5.3, -5.3], "area_angstrom2": 80.5, "formula": "Ca19Ge79Sn35", "electron_barrier_eV": 0.37, "hole_barrier_eV": 0.29, "interface_energy_J_per_m2": 0.13, "rough_electron_barriers_at_the_semiconductors_upper_and_lower_faces_from_the_field_in_its_middle_eV": [0.43, 0.3], "k_mesh": [4, 4, 1], "largest_force_eV_per_angstrom": 0.083, "relaxation_settled": true, "thickest_mixed_layer_angstrom": 1.7, "contact_atoms": 54, "contact_atoms_over_3.6_angstrom_from_the_semiconductors": 39, "structure_from_the_learned_potential": {"lattice_angstrom": [[4.013, 8.027, 0.0], [-8.027, 4.013, 0.0], [-3.135, -2.844, 40.883]], "species": ["Sn", "Sn", "Sn", "Sn", "Sn", "Sn", "Sn", "Ca", "Ca", "Ca", "Ca", "Ca", "Ge", "Ge", "Ge", "Ge", "Ge", "Ge", "Ge", "Ge", "Ge", "Ge", "Ge", "Ge", "Ge", "Ge", "Ge", "Ge", "Ge", "Ge", "Ge", "Ge", "Ge", "Ge", "Ge", "Ge", "Ge", "Ge", "Ge", "Ge", "Ge", "Ge", "Ge", "Ge", "Ge", "Ge", "Ge", "Ge", "Ge", "Ge", "Ge", "Ge", "Ge", "Ge", "Ge", "Ge", "Ge", "Ge", "Ge", "Ge", "Ge", "Ge", "Ge", "Ge", "Ge", "Ge", "Ge", "Ge", "Ge", "Ge", "Ge", "Ge", "Ge", "Ge", "Ge", "Ge", "Ge", "Ge", "Ge", "Ge", "Ge", "Ge", "Ge", "Ge", "Ge", "Ge", "Ge", "Ca", "Ca", "Ge", "Ge", "Sn", "Ge", "Ge", "Ca", "Sn", "Sn", "Ca", "Ca", "Sn", "Ca", "Sn", "Sn", "Sn", "Sn", "Sn", "Sn", "Sn", "Sn", "Ca", "Ca", "Ca", "Ca", "Sn", "Sn", "Sn", "Sn", "Sn", "Sn", "Sn", "Sn", "Sn", "Sn", "Sn", "Sn", "Ca", "Ca", "Ca", "Ca", "Sn", "Sn", "Sn", "Sn"], "cartesian_positions_angstrom": [[-2.002, 7.993, -14.059], [1.078, 9.114, -13.91], [-5.031, 6.849, -13.934], [-2.951, 11.032, -13.822], [-1.022, 4.963, -13.834], [0.013, 1.985, -13.792], [2.012, 5.986, -13.728], [-3.981, 3.975, -12.385], [-3.828, 8.464, -11.419], [-0.186, 7.572, -11.395], [-7.898, 4.124, -10.899], [-0.088, 3.894, -10.894], [2.023, 6.024, -10.148], [-5.451, 5.986, -10.071], [-2.552, 2.048, -10.074], [-1.406, 10.09, -10.059], [-2.602, 5.965, -10.061], [1.912, 8.021, -8.6], [-1.999, 8.031, -8.591], [-5.905, 8.045, -8.595], [-5.854, 4.026, -8.519], [-2.158, 4.012, -8.52], [4.019, 8.063, -7.214], [0.009, 3.984, -7.215], [-0.023, 7.95, -7.094], [-3.974, 8.109, -7.091], [-4.007, 4.015, -6.942], [-0.005, 9.97, -5.654], [-4.006, 6.086, -5.654], [-4.012, 10.11, -5.694], [0.001, 2.011, -5.724], [0.001, 5.95, -5.694], [2.007, 6.02, -4.257], [-2.007, 2.007, -4.257], [-2.007, 6.02, -4.257], [-2.007, 10.033, -4.257], [-6.02, 6.02, -4.257], [2.007, 8.027, -2.838], [-2.007, 4.013, -2.838], [-2.007, 8.027, -2.838], [-6.02, 4.013, -2.838], [-6.02, 8.027, -2.838], [-4.013, 8.027, -1.419], [0.0, 0.0, -1.419], [0.0, 4.013, -1.419], [0.0, 8.027, -1.419], [-4.013, 4.013, -1.419], [-4.013, 10.033, 0.0], [0.0, 2.007, 0.0], [0.0, 6.02, 0.0], [0.0, 10.033, 0.0], [-4.013, 6.02, 0.0], [-2.007, 6.02, 1.419], [-2.007, 10.033, 1.419], [-6.02, 6.02, 1.419], [2.007, 6.02, 1.419], [-2.007, 2.007, 1.419], [-2.007, 8.027, 2.838], [-6.02, 4.013, 2.838], [-6.02, 8.027, 2.838], [2.007, 8.027, 2.838], [-2.007, 4.013, 2.838], [0.0, 4.013, 4.257], [0.0, 8.027, 4.257], [-4.013, 4.013, 4.257], [-4.013, 8.027, 4.257], [0.0, 0.0, 4.257], [-0.035, 6.0, 5.688], [0.025, 10.06, 5.659], [-3.976, 6.004, 5.708], [-4.066, 10.028, 5.656], [0.027, 2.015, 5.716], [-2.03, 9.944, 6.992], [1.96, 5.979, 7.104], [-2.01, 2.174, 7.123], [-5.958, 5.932, 7.159], [-1.995, 5.981, 7.195], [1.877, 8.12, 8.33], [-6.038, 3.786, 8.509], [-2.05, 8.026, 8.523], [-5.979, 7.968, 8.577], [-1.817, 4.109, 8.803], [-0.121, 0.118, 9.643], [-0.061, 8.336, 9.894], [-3.981, 8.062, 10.036], [0.206, 4.008, 10.234], [-4.836, 2.759, 10.592], [-5.985, 5.708, 10.89], [-1.812, 1.538, 11.433], [-4.492, 10.226, 11.077], [-2.885, 4.269, 11.098], [0.716, 6.351, 11.618], [-3.209, 6.607, 11.972], [-2.463, 10.568, 12.538], [-0.403, 4.126, 13.53], [-7.436, 4.921, 13.65], [-5.265, 6.966, 13.967], [-4.117, 3.95, 13.836], [-1.298, 8.069, 13.859], [-2.418, 1.361, 14.6], [2.868, 6.195, 14.18], [-1.953, 5.892, 16.132], [-7.628, 4.044, 16.476], [-3.189, 8.934, 16.481], [1.572, 4.23, 16.568], [-0.52, 10.297, 16.667], [-1.198, 3.02, 16.706], [-4.938, 5.481, 16.615], [0.822, 7.244, 16.6], [0.911, 2.089, 19.062], [-3.096, 4.192, 19.066], [2.954, 6.208, 18.919], [-1.142, 8.126, 19.022], [-0.065, 5.134, 19.478], [-4.126, 7.194, 19.49], [-2.126, 1.151, 19.514], [-6.104, 3.143, 19.649], [1.908, 4.154, 21.682], [-2.13, 6.163, 21.728], [-0.133, 0.148, 21.775], [-4.093, 2.128, 21.742], [-1.1, 3.15, 21.75], [-5.108, 5.169, 21.768], [0.905, 7.136, 21.658], [-3.124, 9.158, 21.748], [0.97, 2.122, 24.226], [-3.159, 4.182, 24.232], [2.837, 6.184, 24.185], [-1.026, 8.104, 24.183], [-0.096, 5.107, 24.937], [-4.048, 7.337, 25.026], [-2.101, 1.17, 24.925], [-6.171, 2.963, 24.984]]}, "structure_relaxed_in_r2scan": {"lattice_angstrom": [[4.013, 8.027, 0.0], [-8.027, 4.013, 0.0], [-3.147, -2.844, 40.822]], "species": ["Sn", "Sn", "Sn", "Sn", "Sn", "Sn", "Sn", "Ca", "Ca", "Ca", "Ca", "Ca", "Ge", "Ge", "Ge", "Ge", "Ge", "Ge", "Ge", "Ge", "Ge", "Ge", "Ge", "Ge", "Ge", "Ge", "Ge", "Ge", "Ge", "Ge", "Ge", "Ge", "Ge", "Ge", "Ge", "Ge", "Ge", "Ge", "Ge", "Ge", "Ge", "Ge", "Ge", "Ge", "Ge", "Ge", "Ge", "Ge", "Ge", "Ge", "Ge", "Ge", "Ge", "Ge", "Ge", "Ge", "Ge", "Ge", "Ge", "Ge", "Ge", "Ge", "Ge", "Ge", "Ge", "Ge", "Ge", "Ge", "Ge", "Ge", "Ge", "Ge", "Ge", "Ge", "Ge", "Ge", "Ge", "Ge", "Ge", "Ge", "Ge", "Ge", "Ge", "Ge", "Ge", "Ge", "Ge", "Ca", "Ca", "Ge", "Ge", "Sn", "Ge", "Ge", "Ca", "Sn", "Sn", "Ca", "Ca", "Sn", "Ca", "Sn", "Sn", "Sn", "Sn", "Sn", "Sn", "Sn", "Sn", "Ca", "Ca", "Ca", "Ca", "Sn", "Sn", "Sn", "Sn", "Sn", "Sn", "Sn", "Sn", "Sn", "Sn", "Sn", "Sn", "Ca", "Ca", "Ca", "Ca", "Sn", "Sn", "Sn", "Sn"], "cartesian_positions_angstrom": [[-1.995, 7.991, -14.007], [1.079, 9.107, -13.902], [-5.052, 6.861, -13.95], [-2.919, 11.037, -13.823], [-0.998, 4.972, -13.83], [-0.008, 1.99, -13.744], [2.021, 5.985, -13.669], [-3.966, 3.984, -12.541], [-3.844, 8.456, -11.421], [-0.175, 7.563, -11.392], [-7.899, 4.108, -10.911], [-0.096, 3.884, -10.892], [2.017, 6.013, -10.081], [-5.449, 5.966, -10.048], [-2.569, 2.056, -10.051], [-1.396, 10.096, -10.033], [-2.612, 5.944, -10.031], [1.916, 8.025, -8.585], [-2.003, 8.023, -8.591], [-5.916, 8.022, -8.577], [-5.854, 4.022, -8.494], [-2.164, 3.997, -8.491], [4.02, 8.057, -7.193], [0.003, 3.982, -7.191], [-0.025, 7.956, -7.091], [-3.976, 8.093, -7.087], [-4.01, 4.011, -6.925], [-0.008, 9.969, -5.651], [-4.005, 6.079, -5.65], [-4.012, 10.092, -5.692], [0.0, 2.006, -5.718], [0.001, 5.96, -5.691], [2.007, 6.02, -4.257], [-2.007, 2.007, -4.257], [-2.007, 6.02, -4.257], [-2.007, 10.033, -4.257], [-6.02, 6.02, -4.257], [2.007, 8.027, -2.838], [-2.007, 4.013, -2.838], [-2.007, 8.027, -2.838], [-6.02, 4.013, -2.838], [-6.02, 8.027, -2.838], [-4.013, 8.027, -1.419], [0.0, 0.0, -1.419], [0.0, 4.013, -1.419], [0.0, 8.027, -1.419], [-4.013, 4.013, -1.419], [-4.013, 10.033, 0.0], [0.0, 2.007, 0.0], [0.0, 6.02, 0.0], [0.0, 10.033, 0.0], [-4.013, 6.02, 0.0], [-2.007, 6.02, 1.419], [-2.007, 10.033, 1.419], [-6.02, 6.02, 1.419], [2.007, 6.02, 1.419], [-2.007, 2.007, 1.419], [-2.007, 8.027, 2.838], [-6.02, 4.013, 2.838], [-6.02, 8.027, 2.838], [2.007, 8.027, 2.838], [-2.007, 4.013, 2.838], [0.0, 4.013, 4.257], [0.0, 8.027, 4.257], [-4.013, 4.013, 4.257], [-4.013, 8.027, 4.257], [0.0, 0.0, 4.257], [-0.025, 5.997, 5.686], [0.022, 10.055, 5.659], [-3.991, 6.006, 5.707], [-4.065, 10.032, 5.658], [0.015, 2.014, 5.717], [-2.026, 9.948, 6.983], [1.966, 5.989, 7.11], [-2.013, 2.166, 7.13], [-5.969, 5.953, 7.159], [-1.999, 5.99, 7.173], [1.887, 8.123, 8.356], [-6.049, 3.797, 8.484], [-2.045, 8.035, 8.506], [-5.979, 7.988, 8.575], [-1.807, 4.12, 8.785], [-0.098, 0.13, 9.656], [-0.071, 8.356, 9.896], [-3.97, 8.086, 10.016], [0.199, 4.018, 10.227], [-4.85, 2.787, 10.59], [-5.954, 5.764, 10.849], [-1.778, 1.567, 11.418], [-4.482, 10.24, 11.069], [-2.882, 4.285, 11.08], [0.744, 6.358, 11.608], [-3.181, 6.629, 11.937], [-2.455, 10.55, 12.545], [-0.378, 4.122, 13.559], [-7.372, 4.923, 13.641], [-5.245, 7.011, 13.925], [-4.085, 3.951, 13.828], [-1.271, 8.066, 13.835], [-2.389, 1.334, 14.636], [2.87, 6.221, 14.174], [-2.058, 5.888, 16.055], [-7.836, 4.094, 16.486], [-3.15, 8.965, 16.427], [1.662, 4.2, 16.619], [-0.454, 10.244, 16.683], [-1.149, 3.095, 16.71], [-5.017, 5.409, 16.554], [0.713, 7.129, 16.561], [0.93, 2.079, 19.059], [-3.102, 4.191, 19.054], [2.96, 6.198, 18.893], [-1.144, 8.104, 19.018], [-0.048, 5.11, 19.474], [-4.133, 7.191, 19.531], [-2.122, 1.15, 19.565], [-6.105, 3.134, 19.592], [1.9, 4.146, 21.701], [-2.107, 6.143, 21.717], [-0.101, 0.138, 21.769], [-4.109, 2.148, 21.738], [-1.096, 3.152, 21.777], [-5.123, 5.14, 21.736], [0.9, 7.126, 21.661], [-3.119, 9.185, 21.762], [0.97, 2.11, 24.198], [-3.168, 4.196, 24.188], [2.841, 6.173, 24.157], [-1.047, 8.11, 24.146], [-0.098, 5.108, 24.882], [-4.055, 7.305, 24.946], [-2.11, 1.167, 24.809], [-6.162, 2.985, 24.938]]}}], "notes_on_the_results": {"notes": ["the chemical potentials given are in the middle of the range that the two crystals allow; the search could add or remove atoms at those, as if from a reservoir, and the interface energy includes what that gained; had the two crystals been their only source, with pure elements left over, the same cells would give about 0.7 J/m², or less if those elements reacted in turn", "in 1 of its 2 cells the two crystals have mixed, so the interface isn't abrupt: the barrier there is that of the mixed layer found, and not of the contact's own crystal and face, and the interface energy includes the heat of that reaction, as far as this thin cell and short search let it go"]}, "run_times": ["structure search with the learned potential PET-MAD, 2 runs (133 to 152 atoms): 608 to 666 s each on 16 vCPUs (AMD EPYC).", "r²SCAN relaxation in our DFT code, 2 runs (133 to 152 atoms): 168 to 225 s each on 16 vCPUs (AMD EPYC, Intel Xeon).", "r²SCAN single point in our DFT code (152 atoms): 178 s on 60 vCPUs (AMD EPYC).", "r²SCAN single point in our DFT code (133 atoms): 175 s on 60 vCPUs (AMD EPYC)."]}